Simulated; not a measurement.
{"series": "Ions by the loss of Me from ReOₙMe, in the gas", "what_changes": "the number of O ligands, n", "about": "These values are gathered from the members' own records, and the series may have further members that aren't given here. A pair of members is compared in the methods that have both. The methods disagree on it if two put it in opposite orders, each by more than any stated margin, and it's otherwise too close to tell if one is within that margin. Signs are counted likewise. A percentage is null where the mean size is within the margin. Agreement between methods doesn't show that they're right.", "quantities": [{"quantity": "the threshold at 0 K of dissociative attachment, with the electron on what is lost, in eV", "methods_and_checks": ["A threshold is the least energy that an electron has to bring for the parts at rest, with no barrier or resonance calculated, and a negative one means that the step gives out energy. Single points in PySCF, in a triple-zeta basis with diffuse functions (quadruple zeta for CCSD(T)), on ωB97X-D3(BJ) structures, with a shared spin–orbit shift and, unless the value is vertical, zero-point energy. A member may never have been made. Each ion has the lowest form that any start reached. Other isomers weren't searched for, and may lie lower. Thresholds of attachment aren't checked against measurements."], "members": [{"member": "e⁻ + ReMe → Re + CH3⁻", "ωB97M-V": 1.99, "PBE0-D3(BJ)": 2.27, "r²SCAN-D4": 2.34, "B2GP-PLYP-D3(BJ)": 2.11, "CCSD(T)": 1.87}, {"member": "e⁻ + Re(O)Me → ReO + CH3⁻", "note": "The methods disagree on the spin of ReO: the doublet is lower in r²SCAN-D4, by up to 0.04 eV. The relaxed ReO is taken as the quartet in every method. The methods disagree on the spin of ReO: the sextet is lower in PBE0-D3(BJ) and r²SCAN-D4, by up to 0.15 eV. The relaxed ReO is taken as the quartet in every method. Its own record has more doubts.", "ωB97M-V": 3.11, "PBE0-D3(BJ)": 3.3, "r²SCAN-D4": 3.35, "B2GP-PLYP-D3(BJ)": 3.27, "CCSD(T)": 3.01}, {"member": "e⁻ + ReO2Me → ReO2 + CH3⁻", "ωB97M-V": 3.41, "PBE0-D3(BJ)": 3.4, "r²SCAN-D4": 3.41, "B2GP-PLYP-D3(BJ)": 3.57, "CCSD(T)": 3.33}, {"member": "e⁻ + ReO3Me → ReO3 + CH3⁻", "ωB97M-V": 3.39, "PBE0-D3(BJ)": 3.55, "r²SCAN-D4": 3.53, "B2GP-PLYP-D3(BJ)": 3.59, "CCSD(T)": 3.37}], "agreement": {"margin": 0.05, "all methods": {"on_each_member's_sign": {"agree": 4, "disagree": 0}, "on_each_pair's_order": {"agree": 5, "disagree": 0, "too_close_to_tell": 1}}, "PBE0-D3(BJ) against ωB97M-V": {"on_each_member's_sign": {"agree": 4, "disagree": 0}, "on_each_pair's_order": {"agree": 5, "disagree": 0, "too_close_to_tell": 1}, "mean_difference": 0.155, "mean_absolute_difference_as_percent_of_the_mean_size": 5.4, "mean_absolute_difference_in_changes_between_members_as_percent_of_their_mean_size": 19.8}, "r²SCAN-D4 against ωB97M-V": {"on_each_member's_sign": {"agree": 4, "disagree": 0}, "on_each_pair's_order": {"agree": 5, "disagree": 0, "too_close_to_tell": 1}, "mean_difference": 0.182, "mean_absolute_difference_as_percent_of_the_mean_size": 6.1, "mean_absolute_difference_in_changes_between_members_as_percent_of_their_mean_size": 25.3}, "B2GP-PLYP-D3(BJ) against ωB97M-V": {"on_each_member's_sign": {"agree": 4, "disagree": 0}, "on_each_pair's_order": {"agree": 5, "disagree": 0, "too_close_to_tell": 1}, "mean_difference": 0.16, "mean_absolute_difference_as_percent_of_the_mean_size": 5.4, "mean_absolute_difference_in_changes_between_members_as_percent_of_their_mean_size": 5.3}, "CCSD(T) against ωB97M-V": {"on_each_member's_sign": {"agree": 4, "disagree": 0}, "on_each_pair's_order": {"agree": 5, "disagree": 0, "too_close_to_tell": 1}, "mean_difference": -0.08, "mean_absolute_difference_as_percent_of_the_mean_size": 2.7, "mean_absolute_difference_in_changes_between_members_as_percent_of_their_mean_size": 7.0}}}, {"quantity": "the threshold at 0 K of dissociative ionisation, in eV", "methods_and_checks": ["A threshold is the least energy that an electron has to bring for the parts at rest, with no barrier or resonance calculated, and a negative one means that the step gives out energy. Single points in PySCF, in a triple-zeta basis with diffuse functions (quadruple zeta for CCSD(T)), on ωB97X-D3(BJ) structures, with a shared spin–orbit shift and, unless the value is vertical, zero-point energy. A member may never have been made. Each ion has the lowest form that any start reached. Other isomers weren't searched for, and may lie lower. The check that follows covers only the members that are marked as within it. On 16 measured thresholds of dissociative ionisation (of halomethanes, three hydrides and three carbonyls), ωB97M-V is off by a mean of 0.25 eV (2.1%), which passes the limit of 3% that was set beforehand, as do its trends."], "members": [{"member": "e⁻ + ReMe → Re⁺ + CH3 + 2 e⁻", "note": "ωB97M-V is 0.38 eV from CCSD(T) for this value, so the main value is unsure.", "ωB97M-V": 10.01, "PBE0-D3(BJ)": 9.7, "r²SCAN-D4": 9.57, "B2GP-PLYP-D3(BJ)": 9.9, "CCSD(T)": 9.63}, {"member": "e⁻ + Re(O)Me → ReO⁺ + CH3 + 2 e⁻", "note": "The methods disagree on the spin of ReO⁺: the triplet is lower in B2GP-PLYP-D3(BJ), by up to 0.37 eV. The relaxed ReO⁺ is taken as the quintet in every method. The methods disagree on the spin of ReO⁺: the singlet is lower in B2GP-PLYP-D3(BJ), by up to 0.14 eV. The relaxed ReO⁺ is taken as the quintet in every method.", "ωB97M-V": 11.93, "PBE0-D3(BJ)": 11.71, "r²SCAN-D4": 11.68, "B2GP-PLYP-D3(BJ)": 12.13, "CCSD(T)": 11.69}, {"member": "e⁻ + ReO2Me → ReO2⁺ + CH3 + 2 e⁻", "note": "The singlet of ReO2⁺ lies too close to its triplet to be sure of its spin.", "ωB97M-V": 12.81, "PBE0-D3(BJ)": 12.62, "r²SCAN-D4": 12.46, "B2GP-PLYP-D3(BJ)": 12.49, "CCSD(T)": 12.57}, {"member": "e⁻ + ReO3Me → ReO3⁺ + CH3 + 2 e⁻", "note": "ωB97M-V is 0.37 eV from CCSD(T) for this value, so the main value is unsure.", "ωB97M-V": 14.2, "PBE0-D3(BJ)": 14.08, "r²SCAN-D4": 13.86, "B2GP-PLYP-D3(BJ)": 13.75, "CCSD(T)": 13.83}], "agreement": {"margin": 0.05, "all methods": {"on_each_member's_sign": {"agree": 4, "disagree": 0}, "on_each_pair's_order": {"agree": 6, "disagree": 0}}, "PBE0-D3(BJ) against ωB97M-V": {"on_each_member's_sign": {"agree": 4, "disagree": 0}, "on_each_pair's_order": {"agree": 6, "disagree": 0}, "mean_difference": -0.21, "mean_absolute_difference_as_percent_of_the_mean_size": 1.7, "mean_absolute_difference_in_changes_between_members_as_percent_of_their_mean_size": 4.5}, "r²SCAN-D4 against ωB97M-V": {"on_each_member's_sign": {"agree": 4, "disagree": 0}, "on_each_pair's_order": {"agree": 6, "disagree": 0}, "mean_difference": -0.345, "mean_absolute_difference_as_percent_of_the_mean_size": 2.8, "mean_absolute_difference_in_changes_between_members_as_percent_of_their_mean_size": 4.3}, "B2GP-PLYP-D3(BJ) against ωB97M-V": {"on_each_member's_sign": {"agree": 4, "disagree": 0}, "on_each_pair's_order": {"agree": 6, "disagree": 0}, "mean_difference": -0.17, "mean_absolute_difference_as_percent_of_the_mean_size": 2.2, "mean_absolute_difference_in_changes_between_members_as_percent_of_their_mean_size": 16.1}, "CCSD(T) against ωB97M-V": {"on_each_member's_sign": {"agree": 4, "disagree": 0}, "on_each_pair's_order": {"agree": 6, "disagree": 0}, "mean_difference": -0.307, "mean_absolute_difference_as_percent_of_the_mean_size": 2.5, "mean_absolute_difference_in_changes_between_members_as_percent_of_their_mean_size": 4.1}}}, {"quantity": "the threshold at 0 K of dissociative attachment, with the electron on what remains, in eV", "methods_and_checks": ["A threshold is the least energy that an electron has to bring for the parts at rest, with no barrier or resonance calculated, and a negative one means that the step gives out energy. Single points in PySCF, in a triple-zeta basis with diffuse functions (quadruple zeta for CCSD(T)), on ωB97X-D3(BJ) structures, with a shared spin–orbit shift and, unless the value is vertical, zero-point energy. A member may never have been made. Each ion has the lowest form that any start reached. Other isomers weren't searched for, and may lie lower. Thresholds of attachment aren't checked against measurements."], "members": [{"member": "e⁻ + Re(O)Me → ReO⁻ + CH3", "ωB97M-V": 1.71, "PBE0-D3(BJ)": 1.81, "r²SCAN-D4": 1.85, "B2GP-PLYP-D3(BJ)": 1.89, "CCSD(T)": 1.67}, {"member": "e⁻ + ReO2Me → ReO2⁻ + CH3", "ωB97M-V": 0.86, "PBE0-D3(BJ)": 0.97, "r²SCAN-D4": 1.0, "B2GP-PLYP-D3(BJ)": 1.08, "CCSD(T)": 0.92}, {"member": "e⁻ + ReO3Me → ReO3⁻ + CH3", "ωB97M-V": -0.17, "PBE0-D3(BJ)": 0.09, "r²SCAN-D4": 0.16, "B2GP-PLYP-D3(BJ)": 0.16, "CCSD(T)": -0.07}], "agreement": {"margin": 0.05, "all methods": {"on_each_member's_sign": {"agree": 2, "disagree": 1}, "on_each_pair's_order": {"agree": 3, "disagree": 0}}, "PBE0-D3(BJ) against ωB97M-V": {"on_each_member's_sign": {"agree": 2, "disagree": 1}, "on_each_pair's_order": {"agree": 3, "disagree": 0}, "mean_difference": 0.157, "mean_absolute_difference_as_percent_of_the_mean_size": 17.2, "mean_absolute_difference_in_changes_between_members_as_percent_of_their_mean_size": 8.5}, "r²SCAN-D4 against ωB97M-V": {"on_each_member's_sign": {"agree": 2, "disagree": 1}, "on_each_pair's_order": {"agree": 3, "disagree": 0}, "mean_difference": 0.203, "mean_absolute_difference_as_percent_of_the_mean_size": 22.3, "mean_absolute_difference_in_changes_between_members_as_percent_of_their_mean_size": 10.1}, "B2GP-PLYP-D3(BJ) against ωB97M-V": {"on_each_member's_sign": {"agree": 2, "disagree": 1}, "on_each_pair's_order": {"agree": 3, "disagree": 0}, "mean_difference": 0.243, "mean_absolute_difference_as_percent_of_the_mean_size": 26.6, "mean_absolute_difference_in_changes_between_members_as_percent_of_their_mean_size": 8.0}, "CCSD(T) against ωB97M-V": {"on_each_member's_sign": {"agree": 3, "disagree": 0}, "on_each_pair's_order": {"agree": 3, "disagree": 0}, "mean_difference": 0.04, "mean_absolute_difference_as_percent_of_the_mean_size": 7.3, "mean_absolute_difference_in_changes_between_members_as_percent_of_their_mean_size": 7.4}}}]}